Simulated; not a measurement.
{"material": "amorphous SiO₂/largely crystalline HfO₂ with an oxide layer of 75% Zr and 25% Sn", "family": "dipole layers between amorphous silica and largely crystalline hafnia", "design": {"dopant": "Zr", "codopant": "Sn", "share": 25}, "added_cations_1e14_per_cm2": {"Sn": 1.81, "Zr": 5.44}, "method": "Learned potentials made this structure. NEP89 quenched the two films, and PET-MAD relaxed them, and then, with every mass set to 25 u, melted the middle of the stack at 5000 K, held it at 3200 K for 4.5 ps, cooled it to 1400 K in 9 ps and then to 100 K, and relaxed it. r²SCAN at 500 eV (PAW, Γ point, dipole correction) then relaxed it for up to 12 steps, towards 0.12 eV/Å. Atoms tagged 0 stayed where the potentials put them, and those tagged 2 moved as one body. The undoped stacks' and crystalline oxides' values were calculated beforehand in the DFT code, with the same PAW files. A threshold shift is the vacuum step of a blank, which is the same stack with a layer of HfO₂, less this stack's.", "check_against_measurements": "This method missed its check: for six elements, differences between mean shifts were 0.32 V off, where 0.25 was allowed and predicting no change gives 0.44. That supports a large change's direction, and not its size. The other quantities are unchecked. No measured shift was compared for Sn. No measured shift was compared for Zr.", "limits": "There is no silicon channel, gate metal or fixed charge, and the layer was put at the interface by hand. The potentials have no explicit long-range electrostatics. PET-MAD's energies favour large dipoles more than r²SCAN's do, so it probably exaggerates differences between layers. The slab's free faces can set its gap. The melt's height is fixed by an assumed volume for each oxide, which the added thickness mostly repeats.", "note": "This is one small glass. Its step scatters from glass to glass by 0.6 to 1.2 V, depending on the layer, so only the mean of many is a prediction. A state's shares are as the DFT code divides it among the atoms, and another division would give other shares.", "zero_of_the_shifts": "The blank only adds HfO₂ to HfO₂, which should shift nothing, yet its vacuum step lies 0.26 ± 0.05 V from that of the stack with no layer, for an unknown cause. So the zero of these shifts is unsure by about that much, and those from the blank were mostly more negative than the measured ones. This layer's mean shift is negative from the blank and positive from the stack with no layer, so the calculation doesn't show which way it moves a threshold.", "threshold_shift_of_all_cells_V": {"mean": -0.15, "standard_error": 0.069, "cells": 124, "mean_from_the_stack_with_no_layer": 0.107}, "r2SCAN": {"vacuum_step_hafnia_less_silica_eV": -1.832, "slab_gap_eV": 3.975, "highest_filled_state_shares": {"Si": 0.01, "O": 0.93, "Hf": 0.01, "Zr": 0.05, "Sn": 0.0}, "lowest_empty_state_shares": {"Si": 0.01, "O": 0.53, "Hf": 0.16, "Zr": 0.08, "Sn": 0.23}, "threshold_shift_V": 0.359, "largest_force_left_eV_per_angstrom": 0.094, "dopants": {"Sn": {"effective_coordination_number": 4.44, "oxygen_bond_angstrom": 1.984, "share_of_its_oxygens_on_Si": 0.22, "share_of_its_oxygens_on_Hf": 0.67}, "Zr": {"effective_coordination_number": 5.38, "oxygen_bond_angstrom": 2.083, "share_of_its_oxygens_on_Si": 0.26, "share_of_its_oxygens_on_Hf": 0.7}}, "Si_O_Si_bridges": 43, "oxygens_on_one_Si": 10, "O_O_bonds": 0}, "structure_from_the_learned_potentials": {"cell_angstrom": [10.5, 10.5, 29.0], "elements": "Si Si O O O O O Si O O Si O O O Si O O O Si O O Si Si O O O O Si O O O O Si O Si O Si O Si O O O O O Si O Si Si Si O O Si Si O O O O O O Si O O O O O Si O Si Si O Si O O O O Hf O Hf Hf Hf O O O O O O Hf Hf Hf O O O Hf Hf Hf O O O O O Hf O O O O Hf Hf O O Hf O Hf O O O Hf Hf O O O Hf Hf O O Hf O Hf Hf O Hf O Hf O O O O O O O O O O O O Zr O Zr O Sn O O O O O Zr O O O O O Zr O Zr O O Zr O Sn", "tags": "000111010100000011001001000110110001111011011111100000000101101100010110222122122112112112122112112122221111222212121212121111222122111111112222111111111111111111111111", "positions_angstrom": [[7.484, 8.54, 6.232], [7.099, 0.85, 6.221], [1.597, 6.34, 5.89], [1.439, 0.181, 14.245], [8.084, 4.283, 12.678], [6.664, 8.826, 15.688], [4.735, 9.194, 8.899], [1.509, 8.058, 11.265], [6.748, 2.186, 5.355], [0.967, 0.956, 10.978], [2.865, 2.581, 6.357], [6.34, 3.605, 7.465], [8.898, 7.745, 6.279], [1.711, 3.65, 5.921], [1.023, 4.974, 6.532], [5.766, 0.5, 7.121], [3.508, 5.048, 13.624], [6.042, 5.651, 14.263], [5.43, 6.338, 5.996], [4.28, 2.982, 5.717], [7.704, 2.491, 10.755], [6.027, 9.98, 8.371], [9.657, 0.68, 8.051], [10.077, 2.982, 11.4], [5.428, 6.012, 7.611], [2.886, 7.628, 7.847], [1.308, 4.886, 8.134], [4.803, 4.877, 10.682], [0.804, 6.658, 10.753], [9.919, 5.189, 6.34], [6.594, 0.309, 9.686], [2.0, 3.066, 12.852], [6.574, 5.019, 8.248], [10.076, 2.051, 8.845], [5.82, 3.424, 5.924], [1.709, 3.236, 10.035], [7.288, 0.908, 11.057], [4.433, 3.602, 11.636], [3.51, 3.54, 13.003], [6.456, 7.503, 5.566], [6.536, 0.723, 12.49], [9.134, 5.076, 10.277], [7.07, 8.876, 7.78], [4.436, 7.466, 14.317], [4.706, 6.114, 13.396], [6.218, 4.845, 9.836], [8.644, 3.786, 11.27], [4.383, 1.407, 15.13], [9.443, 9.295, 10.57], [3.097, 2.569, 7.957], [2.08, 8.963, 5.761], [1.762, 10.338, 6.591], [2.645, 7.499, 6.242], [8.332, 1.097, 7.241], [2.472, 10.2, 8.035], [7.482, 9.965, 5.421], [10.321, 6.966, 8.291], [2.416, 8.706, 10.122], [4.007, 6.961, 5.553], [9.901, 6.52, 9.911], [8.086, 2.998, 15.976], [2.395, 1.121, 5.836], [9.605, 9.953, 9.095], [3.649, 4.863, 9.512], [0.201, 0.15, 6.921], [9.241, 6.435, 7.169], [7.943, 5.784, 7.861], [0.452, 2.277, 10.201], [3.154, 8.936, 8.769], [8.901, 7.759, 10.353], [2.497, 3.928, 8.843], [5.884, 4.93, 5.268], [5.504, 4.074, 21.715], [5.506, 7.575, 21.709], [8.031, 0.581, 21.909], [0.102, 7.57, 19.577], [8.028, 7.579, 21.906], [4.247, 0.574, 23.293], [10.358, 0.784, 15.699], [9.497, 4.077, 23.304], [2.777, 7.571, 21.9], [7.519, 5.896, 16.233], [0.958, 2.463, 16.291], [0.257, 0.587, 21.711], [1.468, 5.775, 20.055], [4.602, 6.706, 17.495], [4.249, 4.072, 23.298], [5.582, 0.408, 19.57], [5.871, 7.029, 15.969], [5.537, 2.326, 23.672], [6.85, 4.161, 18.174], [0.253, 4.075, 21.721], [9.497, 7.578, 23.293], [5.467, 4.212, 19.615], [7.932, 2.417, 17.904], [3.098, 2.32, 23.727], [1.799, 7.608, 18.363], [9.23, 2.387, 19.644], [0.289, 9.329, 23.656], [6.341, 2.32, 19.969], [1.666, 9.325, 22.188], [0.255, 7.573, 21.711], [2.781, 0.578, 21.902], [3.098, 9.322, 23.714], [6.789, 5.854, 20.005], [10.43, 0.629, 19.514], [0.017, 4.052, 19.67], [4.244, 5.948, 19.88], [8.348, 5.833, 23.726], [9.501, 0.579, 23.296], [5.508, 0.585, 21.713], [1.662, 2.325, 22.201], [9.435, 4.219, 17.822], [5.537, 9.326, 23.66], [9.383, 0.944, 17.61], [6.913, 5.827, 22.198], [2.509, 2.281, 17.999], [8.029, 4.078, 21.918], [5.965, 1.458, 15.515], [3.099, 5.828, 23.724], [5.578, 7.535, 19.5], [6.916, 9.329, 22.196], [1.343, 2.3, 20.001], [10.149, 9.314, 16.425], [8.121, 5.862, 18.257], [3.906, 3.821, 18.417], [4.246, 7.572, 23.288], [1.661, 5.822, 22.2], [8.35, 9.328, 23.724], [2.836, 5.701, 18.412], [0.288, 5.829, 23.672], [6.913, 2.329, 22.203], [9.816, 5.124, 14.93], [6.645, 9.272, 20.163], [6.92, 0.537, 18.03], [9.769, 7.046, 17.684], [2.538, 8.957, 16.366], [9.423, 5.848, 19.885], [7.069, 7.703, 18.036], [1.384, 9.424, 20.05], [8.35, 2.327, 23.732], [5.537, 5.826, 23.665], [0.289, 2.324, 23.675], [2.778, 4.074, 21.915], [8.269, 9.494, 17.29], [4.924, 6.134, 11.754], [2.645, 9.56, 18.327], [4.24, 2.564, 14.032], [0.392, 4.332, 16.337], [0.246, 9.059, 11.514], [1.092, 7.844, 14.472], [3.455, 1.606, 16.395], [1.308, 0.561, 17.987], [1.444, 4.088, 18.201], [0.846, 7.637, 16.325], [8.365, 0.135, 15.428], [3.728, 0.96, 18.986], [4.418, 9.101, 19.077], [4.364, 10.407, 14.428], [8.554, 10.386, 11.36], [6.663, 0.028, 14.406], [2.57, 8.079, 12.454], [2.726, 8.958, 14.224], [9.82, 1.805, 14.057], [1.817, 5.761, 16.459], [7.949, 4.491, 14.703], [9.433, 9.308, 19.194], [0.805, 1.528, 12.861]]}, "structure_after_r2SCAN": {"cell_angstrom": [10.5, 10.5, 29.0], "elements": "Si Si O O O O O Si O O Si O O O Si O O O Si O O Si Si O O O O Si O O O O Si O Si O Si O Si O O O O O Si O Si Si Si O O Si Si O O O O O O Si O O O O O Si O Si Si O Si O O O O Hf O Hf Hf Hf O O O O O O Hf Hf Hf O O O Hf Hf Hf O O O O O Hf O O O O Hf Hf O O Hf O Hf O O O Hf Hf O O O Hf Hf O O Hf O Hf Hf O Hf O Hf O O O O O O O O O O O O Zr O Zr O Sn O O O O O Zr O O O O O Zr O Zr O O Zr O Sn", "tags": "000111010100000011001001000110110001111011011111100000000101101100010110222122122112112112122112112122221111222212121212121111222122111111112222111111111111111111111111", "positions_angstrom": [[7.484, 8.54, 6.232], [7.099, 0.85, 6.221], [1.597, 6.34, 5.89], [1.321, 0.016, 14.186], [7.993, 4.267, 12.566], [6.533, 8.652, 15.568], [4.735, 9.194, 8.899], [1.495, 7.997, 11.221], [6.748, 2.186, 5.355], [0.936, 0.921, 10.912], [2.865, 2.581, 6.357], [6.34, 3.605, 7.465], [8.898, 7.745, 6.279], [1.711, 3.65, 5.921], [1.023, 4.974, 6.532], [5.766, 0.5, 7.121], [3.367, 4.955, 13.512], [5.888, 5.511, 14.164], [5.43, 6.338, 5.996], [4.28, 2.982, 5.717], [7.715, 2.444, 10.702], [6.027, 9.98, 8.371], [9.657, 0.68, 8.051], [10.068, 2.982, 11.387], [5.428, 6.012, 7.611], [2.886, 7.628, 7.847], [1.308, 4.886, 8.134], [4.781, 4.829, 10.636], [0.786, 6.61, 10.718], [9.919, 5.189, 6.34], [6.604, 0.287, 9.672], [1.984, 2.866, 12.837], [6.574, 5.019, 8.248], [10.076, 2.051, 8.845], [5.82, 3.424, 5.924], [1.71, 3.237, 10.038], [7.29, 0.88, 11.036], [4.397, 3.54, 11.568], [3.466, 3.435, 12.926], [6.456, 7.503, 5.566], [6.481, 0.692, 12.431], [9.124, 5.048, 10.221], [7.07, 8.876, 7.78], [4.311, 7.346, 14.271], [4.567, 6.023, 13.313], [6.217, 4.818, 9.829], [8.63, 3.757, 11.2], [4.273, 1.295, 15.01], [9.438, 9.274, 10.551], [3.097, 2.569, 7.957], [2.08, 8.963, 5.761], [1.762, 10.338, 6.591], [2.645, 7.499, 6.242], [8.332, 1.097, 7.241], [2.472, 10.2, 8.035], [7.482, 9.965, 5.421], [10.321, 6.966, 8.291], [2.408, 8.705, 10.12], [4.007, 6.961, 5.553], [9.882, 6.498, 9.887], [7.949, 2.819, 15.8], [2.395, 1.121, 5.836], [9.58, 9.941, 9.079], [3.649, 4.85, 9.461], [0.201, 0.15, 6.921], [9.241, 6.435, 7.169], [7.943, 5.784, 7.861], [0.45, 2.283, 10.194], [3.154, 8.936, 8.769], [8.891, 7.737, 10.345], [2.485, 3.913, 8.832], [5.884, 4.93, 5.268], [5.251, 3.851, 21.544], [5.254, 7.352, 21.537], [7.779, 0.358, 21.738], [-0.122, 7.352, 19.4], [7.776, 7.356, 21.735], [3.995, 0.351, 23.121], [10.189, 0.566, 15.577], [9.244, 3.854, 23.133], [2.525, 7.348, 21.728], [7.342, 5.698, 16.109], [0.758, 2.271, 16.145], [0.004, 0.364, 21.54], [1.239, 5.553, 19.891], [4.406, 6.464, 17.358], [3.996, 3.85, 23.126], [5.363, 0.183, 19.39], [5.713, 6.863, 15.878], [5.285, 2.104, 23.501], [6.64, 3.931, 18.009], [0.0, 3.852, 21.55], [9.245, 7.355, 23.122], [5.248, 3.986, 19.442], [7.716, 2.194, 17.704], [2.845, 2.097, 23.556], [1.565, 7.383, 18.195], [8.998, 2.175, 19.472], [0.036, 9.106, 23.484], [6.1, 2.098, 19.805], [1.413, 9.102, 22.017], [0.003, 7.35, 21.539], [2.529, 0.355, 21.73], [2.846, 9.1, 23.542], [6.558, 5.635, 19.836], [10.207, 0.423, 19.338], [-0.207, 3.837, 19.506], [4.012, 5.73, 19.734], [8.095, 5.61, 23.554], [9.248, 0.356, 23.124], [5.256, 0.362, 21.542], [1.409, 2.102, 22.03], [9.229, 4.013, 17.668], [5.284, 9.103, 23.488], [9.185, 0.735, 17.456], [6.661, 5.604, 22.026], [2.301, 2.074, 17.836], [7.776, 3.855, 21.747], [5.83, 1.245, 15.489], [2.846, 5.604, 23.552], [5.345, 7.313, 19.336], [6.663, 9.106, 22.025], [1.112, 2.078, 19.826], [9.975, 9.094, 16.289], [7.905, 5.643, 18.113], [3.682, 3.603, 18.27], [3.994, 7.349, 23.116], [1.408, 5.599, 22.029], [8.098, 9.105, 23.553], [2.628, 5.492, 18.26], [0.035, 5.606, 23.5], [6.661, 2.106, 22.032], [9.653, 5.026, 14.83], [6.403, 9.046, 19.998], [6.736, 0.306, 17.886], [9.547, 6.836, 17.527], [2.375, 8.707, 16.235], [9.198, 5.632, 19.736], [6.842, 7.478, 17.875], [1.163, 9.207, 19.881], [8.097, 2.104, 23.56], [5.284, 5.603, 23.493], [0.037, 2.101, 23.503], [2.525, 3.851, 21.744], [8.076, 9.278, 17.13], [4.844, 6.093, 11.694], [2.423, 9.34, 18.182], [4.28, 2.527, 13.971], [0.192, 4.133, 16.195], [0.25, 9.026, 11.488], [0.921, 7.734, 14.298], [3.273, 1.472, 16.221], [1.096, 0.342, 17.791], [1.23, 3.884, 18.042], [0.635, 7.4, 16.125], [8.215, -0.048, 15.284], [3.496, 0.73, 18.817], [4.236, 8.89, 18.821], [4.212, 10.324, 14.254], [8.549, 10.353, 11.36], [6.52, -0.131, 14.287], [2.56, 7.911, 12.399], [2.61, 8.823, 14.154], [9.692, 1.607, 13.917], [1.627, 5.546, 16.287], [7.786, 4.356, 14.576], [9.214, 9.098, 19.042], [0.738, 1.374, 12.806]]}, "run_times": ["melt and quench of 2 cells with the learned potential PET-MAD, 64 runs (168 atoms): 4,384 to 7,392 s each on 4 vCPUs (AMD EPYC).", "r²SCAN relaxation, 128 runs (168 atoms): 112 to 1,447 s each on 16 vCPUs (AMD EPYC, Intel Xeon).", "HSE06 single point, 4 runs (168 atoms): 461 to 690 s each on 16 vCPUs (AMD EPYC, Intel Xeon)."]}